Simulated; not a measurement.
{"formula": "CoFeAlO4", "space_group": "P4_1", "property": "relaxed structure and formation energy", "method": {"name": "r²SCAN+U (U = 2.3 eV on Co and 2.5 eV on Fe)", "program": "dft", "known_error": "On oxides and halides with a U in our tests, it missed measured formation enthalpies by 0.03 eV per atom and volumes by 1% on average. Its competing phases and elements may have used any of our builds. Put on one zero, their energies agreed within 0.13 meV per atom in nine of ten, but about one magnetic run in fifty ended in another state."}, "notes": ["A learned potential took the relaxation's first steps, and DFT finished it. No distortion of lower symmetry was looked for, except any that an order of spins or orbitals brings, so the crystal may be unstable against one.", "The hull is built from a list of measured and predicted phases of these elements, in the same method. Most of those were relaxed by a learned potential and then loosely by DFT, which in a few left the potential's cell as it was.", "The energies of the metals with a U, and of O₂, F₂ and Cl₂, each have a shift that is fitted to measured formation enthalpies.", "A label such as O1 counts that element's sites, in the structure's order.", "The formation energy is relative to Co's fitted energy, Fe's fitted energy, fcc Al and O₂'s fitted energy.", "Our list of phases has no other structure of this formula, so none was compared.", "In our tests on oxides, the gap in r²SCAN with a U missed measured ones by 0.5 eV on average, and was about as often too wide as too narrow.", "r²SCAN+U can choose the wrong magnetic order, or give one to a crystal that really has none.", "With a U, an order of the d orbitals can distort a crystal far more than it really does."], "caution": "Some of these results are doubtful; see the notes after them.", "structure": {"cell": {"a": 5.852, "c": 8.157}, "sites": [["Co", "4a", 0.0004, 0.2484, 0], ["Fe", "4a", 0.2538, 0.7455, 0.1243], ["Al", "4a", 0.2511, 0.4992, 0.7488], ["O", "4a", 0.0205, 0.7283, 0.7528], ["O", "4a", 0.0233, 0.2667, 0.7444], ["O", "4a", 0.2668, 0.4833, 0.9828], ["O", "4a", 0.2685, 0.5152, 0.5161]], "relaxed_in": "r²SCAN+U (U = 2.3 eV on Co and 2.5 eV on Fe)", "before_relaxation": {"source": "a calculated one from the Open Quantum Materials Database", "space_group": "P4_122", "cell": {"a": 5.857, "c": 8.165}, "sites": [["Co", "4a", 0, 0.2483, 0], ["Fe", "4c", 0.2545, 0.2545, 0.375], ["Al", "4b", 0.5, 0.2512, 0], ["O", "8d", 0.0214, 0.2702, 0.7462], ["O", "8d", 0.2684, 0.4849, 0.9834]]}}, "values": {"formation_energy_eV_per_atom": -2.197, "energy_above_hull_meV_per_atom": 20, "band_gap_eV": 1.91, "gap_is_direct": false, "least_direct_gap_eV": 1.97, "density_g_per_cm3": 4.89, "volume_Å3_per_atom": 9.98, "magnetic_order": "ferrimagnetic", "kind_of_order_is_decided_in_this_method": true, "net_moment_μB_per_formula_unit": 2.0, "dimensions_of_bonding": 3, "is_polar": false, "nearest_neighbours_Å": {"Fe–O": 1.89, "Al–O": 1.9, "Co–O": 2.04}, "neighbours": {"Co": "6 O at 2.04 to 2.10 Å [CoO₆ octahedron, angles 81 to 100°]", "Fe": "4 O (1 at 1.89, 1 at 1.90 and 2 at 1.92 Å) [FeO₄ tetrahedron]", "Al": "6 O (2 at 1.90, 2 at 1.91 and 2 at 1.93 Å) [AlO₆ octahedron, angles 82 to 94°]", "O1 and O2": "1 Fe at 1.89 to 1.90 Å, 1 Al at 1.90 to 1.91 Å and 2 Co at 2.04 to 2.09 Å", "O3 and O4": "2 Al at 1.90 to 1.93 Å, 1 Fe at 1.92 Å and 1 Co at 2.08 to 2.10 Å"}, "shortest_distances_of_other_pairs_Å": {"Co–Co": 2.9, "Al–Al": 2.9, "Co–Al": 2.91, "Fe–Al": 3.38, "Co–Fe": 3.4, "Fe–Fe": 3.53}, "lowest_mixture_of_other_formulas": [{"formula": "CoAl2O4", "space_group": "Fd-3m", "share_of_atoms": 0.5, "formation_energy_eV_per_atom": -2.834, "structure_is_from": "the Materials Project"}, {"formula": "CoFe2O4", "space_group": "Imma", "share_of_atoms": 0.5, "formation_energy_eV_per_atom": -1.6, "structure_is_from": "the Materials Project"}], "energy_above_that_mixture_meV_per_atom": 20}, "measured": ["Measured on CoFeAlO4 (spinel, Fd-3m): saturation moment per atom 0.133 μB (0 K)."], "notes_on_the_results": {"notes": ["The crystal's structure is within 0.1 Å of space group P4_122.", "The crystal's relaxation began in space group P4_122 with 28 atoms in the primitive cell, and didn't keep that symmetry.", "Through its 6 O, Co shares edges with 2 Co and 4 Al, and corners with 6 Fe. Through its 4 O, Fe shares corners with 6 Co and 6 Al. Through its 6 O, Al shares edges with 4 Co and 2 Al, and corners with 6 Fe.", "Occupations of the d shells' natural orbitals, out of 1 for each spin, with U = 2.3 eV on Co and 2.5 eV on Fe: Co, majority 1.00 × 2, 0.99, 0.98 × 2 and minority 0.99 × 2, 0.14, 0.13, 0.04; Fe, majority 1.00 × 2, 0.99 × 3 and minority 0.22, 0.21, 0.19, 0.12, 0.11.", "The electrons with a U may settle in several states, and this is the lowest that a search found in this cell. The orbitals with a U have less symmetry than the starting structure, and the atoms were free to follow.", "The band gap is indirect, from Γ to a point near k = (0.3, 0, 0). Both edges of the gap belong to the minority spin. The least direct gap within one spin lies at Γ. Here k is in the reciprocal axes of the conventional cell."]}, "run_times": {"relaxation_and_ground_state": ["The learned potential PET-OMat, first guess at the structure, which DFT may not use (28 atoms): 10 s on 4 vCPUs (AMD EPYC).", "r²SCAN+U single point, 11 runs (28 atoms): from 16 s (36 k-points, light settings) to 56 s (36 k-points, spin-polarised) on 4 vCPUs, summing to 5.3 min.", "r²SCAN+U single point, 40 runs (spin-polarised, light settings): from 15 s (56 atoms, 16 k-points) to 29 s (28 atoms, 36 k-points) on 16 vCPUs (AMD EPYC), summing to 14 min.", "r²SCAN+U search for the lowest filling of the orbitals, 3 runs (28 atoms, 8 k-points, spin-polarised, light settings): 32 s to 5.9 min each on 4 vCPUs (AMD EPYC), summing to 9.2 min.", "r²SCAN+U relaxation, 6 runs (28 atoms, spin-polarised): from 15 s (36 k-points, 2 steps) to 52 s (150 k-points, 2 steps) on 16 vCPUs (AMD EPYC), summing to 3.3 min.", "r²SCAN+U single point with band energies, 2 runs (28 atoms, 150 k-points, spin-polarised): 35 s (bands at 27 k-points) and 62 s (bands at 54 k-points) on 16 vCPUs (AMD EPYC).", "Together these used 6.1 vCPU-hours."]}}